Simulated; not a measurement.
{"formula": "LiF", "space_group": "Fm-3m", "property": "relaxed structure and ground state", "method": {"name": "PBE", "program": "VASP 6.6.1", "in_general": "The crystal is relaxed with density functional theory in VASP, a plane-wave PAW code, using PBE, a GGA functional, with spin. DFT starts from a learned potential's guess (PET-MAD or PET-OMat) where that lies near the starting structure, and from the starting structure too where the guess goes far. A few collinear magnetic orders are tried wherever a moment survives, and the relaxation keeps the starting symmetry unless such an order lowers it. All this is at 0 K, for perfectly ordered crystals, without zero-point energy, spin–orbit coupling, a Hubbard U or long-range dispersion forces. VASP gives the energies, forces and stresses, and our own optimiser moves the atoms and the cell, with the stress corrected for the finite cutoff."}, "values": {"volume_Å3_per_atom": 8.41, "density_g_per_cm3": 2.56, "formation_energy_eV_per_atom": -2.946, "band_gap_eV": 8.81, "least_direct_gap_eV": 8.81, "magnetic_order": "none"}, "structure": {"cell": {"a": 4.067}, "sites": [["Li", "4a", 0, 0, 0], ["F", "4b", 0.5, 0.5, 0.5]], "relaxed_in": "PBE", "starting_structure": "a measured one from the Crystallography Open Database", "before_relaxation": {"space_group": "Fm-3m", "cell": {"a": 4.028}, "sites": [["Li", "4a", 0, 0, 0], ["F", "4b", 0.5, 0.5, 0.5]]}}, "measured": ["Measured at an unlisted temperature: a = 4.028 Å (Ott, Zeitschrift für Kristallographie, 1926; COD 1010990). Cells that old were often given in kX units, and so may be 0.2% too short. The relaxed volume is 2.9% larger."], "notes_on_the_results": {"notes": ["Relaxed LiF: space group Fm-3m, 2 atoms in the primitive cell, 8.41 Å³ per atom, 2.56 g/cm³", "Neighbours: Li has 6 F at 2.03 Å [LiF₆ octahedron]. F has 6 Li at 2.03 Å. The shortest Li–Li distance is 2.88 Å.", "Formation energy: −2.946 eV per atom, from bcc Li (space group Im-3m) and F₂ molecules.", "Magnetism: no moments survive from a start with parallel spins.", "Band gap (PBE): 8.81 eV, direct, at Γ."]}, "run_times": {"this_calculation": ["VASP, PBE single point, 2 runs (2 atoms): 5 s (7×7×7 k-mesh, spin-polarised, light settings) and 5 s (11×11×11 k-mesh) on 16 vCPUs (AMD EPYC).", "The learned potential PET-OMat, finite-difference Hessian to precondition DFT's relaxation (2 atoms): 8 s on 4 vCPUs (Intel Xeon).", "VASP, PBE relaxation (2 atoms, 7×7×7 k-mesh, 3 steps): 9 s on 16 vCPUs (AMD EPYC).", "VASP, PBE single point with band energies (2 atoms, 8×8×8 k-mesh, bands at 117 k-points): 6 s on 16 vCPUs (AMD EPYC).", "Together these used 7.2 vCPU-minutes."]}}